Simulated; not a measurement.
{"formula": "MgSn2O5", "space_group": "Cmcm", "property": "point defect", "of": {"defect": "Sn on Mg's site"}, "method": {"name": "r²SCAN supercell at one k-point, searched from several starting structures in PBEsol, relaxed in VASP, given its energies by single points in our DFT code, corrected for its size, and set against HSE06's band edges", "program": "VASP 6.6.1 for the supercells' structures, with our DFT code for their energies, our DFT code for the band edges and the permittivity, and pydefect 0.10.1 for the correction", "known_error": "This sort of defect wasn't checked systematically, but donors' levels deeper than 0.1 eV were 0.4 eV from measured ones on average, and anion vacancies' 0.6 eV; formation energies were 0.5 eV off for Schottky and Frenkel pairs, nearly all in halides, and a like calculation of neutral oxygen vacancies was 0.8 eV off. All those tests but the oxygen vacancies' had VASP's energies for the supercells, and not our DFT code's. The cells weren't relaxed again in our DFT code, which would usually change the energies only slightly."}, "notes": ["Charges from +2 to 0 were calculated, in a supercell of 80 atoms whose images lie 10.2 Å apart. There, at one mean-value k-point, away from Γ, VASP relaxed ten defect structures with PBEsol, and then, with r²SCAN, the best at each charge that the defect held. A relaxation stops, often at its first step in the second functional, once it is predicted to gain under 4 meV more in the first or 8 meV in the second, and that gain is counted. One that runs out of steps may have up to 50 meV left. The size correction (after Kumagai and Oba) uses a static permittivity of 8.1 to 10.8 by axis.", "The remaining notes are on the crystal's structure and ground state.", "The gap in r²SCAN is typically 20 to 30% too narrow, by our tests."], "caution": "Some of these results are doubtful; see the notes after them.", "structure": {"cell": {"a": 3.941, "b": 10.319, "c": 10.214}, "sites": [["Mg", "4c", 0, 0.1877, 0.25], ["Sn", "8f", 0, 0.1356, 0.5666], ["O", "4c", 0, 0.7745, 0.25], ["O", "8f", 0, 0.0516, 0.1151], ["O", "8f", 0, 0.3059, 0.0642]], "relaxed_in": "r²SCAN", "starting_structure": "a calculated one from the Materials Project"}, "values": {"host_band_gap_eV": 3.6, "stable_charges": [2, 1], "further_charges_may_be_stable": true, "transition_levels": [{"charges": "+2/+1", "above_valence_band_eV": null, "below_conduction_band_eV": null}], "formation_energy_with_fermi_level_at_valence_band_top_eV": {"+2": -5.33, "+1": null}, "formation_energy_with_fermi_level_in_mid_gap_eV": -1.72, "growth_for_these_energies": {"favours_the_defect": "most", "chemical_potentials_from_elements_at_0_K_eV": {"Sn": 0.0, "Mg": -3.18}, "in_equilibrium_with": ["the phases into which the crystal would decompose, in its place", "elemental Sn", "solid SnO₂ from the Materials Project", "solid Mg₂SnO₄ from Alexandria"]}, "opposite_growth": {"chemical_potentials_from_elements_at_0_K_eV": {"Sn": -3.41, "Mg": -4.88}, "in_equilibrium_with": ["the phases into which the crystal would decompose, in its place", "O₂ gas at 1000 K and 1 bar", "solid SnO₂ from the Materials Project", "solid Mg₂SnO₄ from Alexandria"], "adds_to_formation_energy_eV": 1.7}, "unpaired_electrons": {"+2": 0, "+1": 1}}, "ground_state": {"method": "r²SCAN", "program": "our DFT code", "energy_above_hull_meV_per_atom": 57, "magnetic_order": "none"}, "notes_on_the_results": {"notes": ["Aligned by the mean electrostatic potential, HSE06's valence-band top lies 0.76 eV below r²SCAN's, and its conduction-band bottom 0.21 eV above r²SCAN's, whose gap is 2.62 eV with the supercell's settings. These values leave out spin–orbit coupling, which hardly changes the ground state's gap. Unless it is said below, a deep level stays put while those edges move, so its depth changes by that edge's shift.", "The formation energies and levels are from single points in our DFT code with r²SCAN, at the same k-point, on the structures that VASP relaxed: the perfect cell's and the defect's at a charge of +2, and also as the trapped electron distorts it. The elements' energies are our DFT code's too, as the chemical potentials are. The structures, the spins, the orbitals that decide which states count, the band masses and the relaxation that follows a capture are VASP's. So are r²SCAN's own gap and band edges above.", "It isn't known whether the defect can turn negative.", "At a charge of +2, it has 6 O at 1.99 to 2.18 Å, where Mg had 6 O at 1.97 to 2.26 Å. At a charge of +1 the defect has the localised electron. 27% of its orbital is on one Sn, with 14% in all on two O nearby. The Sn's 6 bonds to O, of 1.99 to 2.18 Å, lengthen by between 0.03 and 0.16 Å.", "These energies put the crystal 57 meV per atom above its competing phases of other formulas, so it is taken as level with them, which narrows the chemical potentials' range or fixes them.", "The following capture's numbers are only for information, and aren't settled, since the energy of one of its two charges isn't. At a charge of +1 the defect can capture a hole from the valence-band top, which frees 3.31 eV. The atoms then move, by 1.5 amu^½ Å in mass-weighted distance, and give 1.06 eV to phonons, so the emission peaks at 2.25 eV. Of that relaxation, 0.35 eV is the correction for the cell's size, mostly for the ions' polarisation beyond it. The motion and its forces are only those within the cell. By the forces that set off that motion, the phonons' mean energy is 64 meV, and so the Huang–Rhys factor is 17. That makes the band 0.61 eV wide at half its height in the cold, and 0.67 eV at 300 K. The two states' parabolas cross 1.2 eV up, which is the classical barrier to capture without light. Any error in HSE06's gap passes into these energies.", "At a charge of +1 the electron is loosely trapped. In our tests such ones came out up to 1.1 eV deeper than in HSE06, so that charge's energy and levels aren't settled. Whether a charge more negative than +1 is stable isn't known, since that turns on an energy that this method can't give.", "These numbers aren't settled, and are only for information. With the Fermi level at the valence-band top, the formation energy came out at −2.02 eV at a charge of +1 and 1.54 eV or less at 0. A bound isn't a run's energy, but that of the next charge with a weakly bound carrier added. A localised carrier's energy is from an orbital of the distorted cell without it, and moves with its band edge from r²SCAN to HSE06. Counted from the valence-band top, the runs put the level (+2/+1) at 3.31 eV.", "O₂ is taken as no richer than at 1000 K and 1 bar, and all else is at 0 K. With the Fermi level less than 2.66 eV above the valence-band top its energy is below zero, so it would form until it had pushed the Fermi level back. No growth is in equilibrium with so unstable a crystal. Its own atoms' chemical potentials are on average 0.06 eV higher than those that are used, and one element's may be many times that, which would shift the formation energies, but not the levels.", "Only the nearest neighbours are listed, so longer bonds may be left out. HSE06 often makes so wide a gap too narrow, by a few tenths of an eV or, in the widest, by over 2 eV, so levels may lie further from one edge or both than is given, and one just inside the true gap may be missed. The edges' error also passes into the formation energies of charged states, and of those with a shallow or localised carrier."]}, "run_times": {"this_property": ["Our DFT code, r²SCAN single point, 4 runs: from 13 s (16 atoms, 48 k-points) to 91 s (80 atoms, 1 k-point, charged cell) on 4 vCPUs (Intel Xeon), summing to 3.9 min.", "Our DFT code, HSE06 single point with band energies (16 atoms, 81 k-points, bands at 3 k-points): 86 s on 16 vCPUs (AMD EPYC).", "Our DFT code, r²SCAN single point with band energies, 2 runs (16 atoms, 96 k-points): 8 s (bands at 4 k-points) and 43 s (bands at 15 k-points) on 4 vCPUs (Intel Xeon).", "Our DFT code, r²SCAN DFPT Γ-point phonons, permittivity and Born charges with their ground state (16 atoms, 80 k-points, further k-points of its own for the field's response): 88 s on 4 vCPUs (Intel Xeon 6975P-C).", "pydefect, finite-size charge corrections, 12 runs: 2 to 4 s each on 4 vCPUs (AMD EPYC), summing to 33 s.", "Its runs, timed or not, include those on the perfect crystal, and any on an element, but not those behind its hull of competing phases."]}}